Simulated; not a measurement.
{"formula": "Ba2Ag2Au", "space_group": "C2/m", "property": "orbital make-up of the electronic states", "method": {"name": "r²SCAN, with Löwdin's projections of the states", "program": "our DFT code", "known_error": "In our tests on 61 crystals, our DFT code and VASP agreed within 0.05 eV on a centre and 1 point on a share nine times in ten, but another choice of orbitals often changes a share by 10 to 60% of itself, and typically moves a centre by 0.1 eV, or by 0.3 for an early metal's d and 0.7 for a metal's p."}, "notes": ["Our DFT code projects the states on free atoms' orbitals, made orthogonal by Löwdin's method, and our own script averages over energy, so counts and shares are approximate.", "A shell's centre is the mean energy of the middle 80% of its filled states, over all its element's atoms, and its marks are the means around their 10% and 90% points. Its count includes its share of the bonds, so a formally empty shell has one too.", "Energies are from the Fermi level, and states are counted down to −12 eV, or −17 for Ba 5p. A shell may have gaps between its marks, so its centre is a mean and needn't be a level. Weight in a distant band can pull a mark far out, and the centre too.", "Densities of states are of both spins, and are converged to about 5%, except beside narrow peaks and in dips. Those at the Fermi level are averaged over about 0.1 eV, so beside a steep edge they take in its tail.", "The rest of the states lies in shells that aren't named, such as most elements' outer s, or in no orbital, as between the atoms. Most metals' empty p shells aren't projected on, so their neighbours' counts and shares take in part of that weight.", "The empty d shell of Ba is projected on for the shares, and not for the counts.", "The d shell of Ba is wide enough to take in part of the neighbours' states, so its weight at the Fermi level can be too high.", "These states are calculated without spin–orbit coupling, which would split Au 5d and Ba 5p."], "structure": {"cell": {"a": 12.08, "b": 4.751, "c": 12.661, "beta": 117.89}, "sites": [["Ba", "4i", 0.0856, 0, 0.3866], ["Ba", "4i", 0.3043, 0, 0.8619], ["Ag", "4i", 0.0455, 0, 0.9185], ["Ag", "4i", 0.3809, 0, 0.3883], ["Au", "4i", 0.4215, 0, 0.1822]], "relaxed_in": "r²SCAN", "starting_structure": "a calculated one from the Alexandria database"}, "values": {"filled_shells": {"Ba 5p": {"electrons_per_atom": 6.0, "centre_eV": -14.29, "lower_mark_eV": -14.5, "upper_mark_eV": -14.1}, "Ag 4d": {"electrons_per_atom": 9.9, "centre_eV": -4.91, "lower_mark_eV": -5.6, "upper_mark_eV": -4.0}, "Au 5d": {"electrons_per_atom": 9.8, "centre_eV": -4.51, "lower_mark_eV": -5.5, "upper_mark_eV": -3.8}}, "states_at_the_fermi_level_per_eV_per_atom": 0.58, "mean_states_per_eV_per_atom_in_ranges_from_the_fermi_level": {"−1.5 to 0 eV": 0.32, "−0.3 to 0 eV": 0.5, "0 to 0.3 eV": 0.54, "0 to 1.5 eV": 0.87}, "shares_at_the_fermi_level_percent": {"Ba 5d": 60, "Ag 4d": 2, "Au 5d": 2, "the rest": 37}, "states_at_the_fermi_level_per_eV_per_atom_of_its_element": {"Ba 5d": 0.88, "Ag 4d": 0.028, "Au 5d": 0.045}}, "ground_state": {"method": "r²SCAN", "program": "our DFT code", "energy_above_hull_meV_per_atom": 31, "magnetic_order": "none"}, "notes_on_the_results": {"notes": ["Within 1.5 eV of the Fermi level the density of states, per eV and atom and averaged over about 0.1 eV, is highest (1.22) at +1.35 eV. Within 1.5 eV of the Fermi level it is lowest (0.21) at −1.00 eV."]}, "run_times": {"this_property": ["Our DFT code, r²SCAN single point with density of states, 2 runs (10 atoms, 8×8×8 k-mesh, 15×15×15 k-mesh for the density of states): 2.0 to 2.3 min each on 16 vCPUs (AMD EPYC).", "Of these, the runs added for the analysis of the shells (methods run: r²SCAN) used 33 vCPU-minutes.", "Of these, the runs added for the analysis of the Fermi level (methods run: r²SCAN) used 36 vCPU-minutes.", "A calculation may also rest on runs that weren't added for it."]}}